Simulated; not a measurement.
{"formula": "KNaS2O7", "space_group": "P-1", "property": "phonon spectrum", "method": {"name": "harmonic phonons by finite displacements in r²SCAN", "program": "The DFT code for the forces and phonopy 4.13 for the interpolation, with our own scripts for the force constants and sums", "known_error": "In our tests of r²SCAN on insulators without moments, the highest optical frequency at Γ, without any longitudinal shift, was typically 1.3% from the measured one (91 crystals) and the entropy at 298 K 1.2% (62), with nine in ten within about 6 and 4%, but one soft polar mode was 30% too low."}, "notes": ["The force constants are from frozen waves at 8 distinct wavevectors, on a superlattice that is at least 11 Å across.", "The LO–TO splitting is from Born charges and ε∞ found by perturbation theory with r²SCAN.", "The optical frequencies at Γ are without the shift of the longitudinal modes.", "The sums over the modes are given whether or not the crystal survives to each temperature, and leave out anharmonicity and thermal expansion.", "An instability between the calculated wavevectors could be missed, as could a weak one to a uniform strain.", "The Debye temperature is that of a Debye spectrum with the same mean frequency, and can lie far from the usual one, which rests on the sound waves.", "The dispersion's lines are in the reciprocal axes of the conventional cell, and run from Γ up to the wave that doubles the primitive cell. A point with * is interpolated, which is least sure for the lowest branches, and can make a real mode imaginary. At ζ = 0 the longitudinal modes have their shift for that direction.", "Wavevectors q are in the reciprocal axes of the conventional cell.", "The remaining notes are on the crystal's structure and ground state.", "The gap in r²SCAN is typically 20 to 30% too narrow, by our tests."], "structure": {"cell": {"a": 5.887, "b": 7.161, "c": 7.41, "alpha": 100.98, "beta": 90.63, "gamma": 95.45}, "sites": [["K", "2i", 0.2179, 0.2778, 0.4333], ["Na", "2i", 0.1952, 0.1516, 0.9003], ["S", "2i", 0.2808, 0.671, 0.9039], ["S", "2i", 0.2982, 0.7787, 0.3067], ["O", "2i", 0.1087, 0.8953, 0.3085], ["O", "2i", 0.1073, 0.8019, 0.8943], ["O", "2i", 0.2266, 0.4815, 0.7964], ["O", "2i", 0.2804, 0.6544, 0.4394], ["O", "2i", 0.2682, 0.6217, 0.1126], ["O", "2i", 0.4804, 0.1154, 0.6952], ["O", "2i", 0.4898, 0.2436, 0.1134]], "relaxed_in": "r²SCAN", "starting_structure": "a calculated one from the Materials Project"}, "values": {"has_imaginary_modes": false, "highest_frequency_cm-1": 1354, "optical_frequencies_at_gamma_cm-1": [55, 61, 64, 71, 77, 88, 90, 97, 98, 107, 113, 115, 120, 126, 128, 129, 141, 151, 152, 171, 177, 199, 201, 217, 220, 269, 271, 320, 321, 327, 328, 337, 338, 457, 462, 505, 508, 540, 543, 554, 555, 565, 568, 580, 590, 641, 642, 715, 724, 739, 751, 1043, 1044, 1092, 1099, 1233, 1233, 1249, 1268, 1278, 1281, 1300, 1311], "highest_longitudinal_frequency_at_gamma_cm-1": 1354, "frequencies_at_zone_boundary_cm-1": {"q = (0, 1/2, 0)": [29, 47, 49, 53, 70, 78, 81, 83, 88, 94, 98, 108, 112, 114, 118, 122, 130, 133, 136, 141, 145, 156, 167, 168, 199, 210, 215, 222, 266, 273, 322, 323, 325, 328, 336, 339, 456, 463, 507, 509, 540, 542, 555, 555, 566, 576, 582, 588, 642, 642, 717, 736, 742, 747, 1043, 1044, 1097, 1099, 1234, 1235, 1254, 1267, 1276, 1286, 1313, 1346], "q = (0, 0, 1/2)": [31, 38, 47, 61, 64, 64, 72, 75, 84, 89, 92, 106, 108, 112, 114, 125, 125, 129, 136, 141, 145, 157, 171, 171, 199, 209, 219, 220, 270, 270, 321, 322, 323, 328, 338, 341, 455, 462, 506, 507, 541, 542, 555, 557, 574, 580, 589, 626, 639, 644, 721, 728, 751, 819, 1043, 1058, 1092, 1099, 1231, 1235, 1259, 1260, 1279, 1292, 1300, 1310], "q = (0, 1/2, 1/2)": [45, 55, 61, 61, 70, 72, 81, 82, 83, 90, 94, 105, 109, 115, 123, 124, 126, 130, 133, 139, 152, 157, 159, 161, 206, 208, 214, 222, 268, 272, 319, 321, 323, 329, 338, 340, 456, 461, 504, 509, 540, 541, 556, 556, 581, 582, 588, 607, 639, 643, 722, 725, 758, 762, 1045, 1046, 1095, 1099, 1235, 1236, 1259, 1260, 1285, 1296, 1298, 1328], "q = (1/2, 0, 0)": [48, 56, 60, 62, 73, 74, 77, 83, 86, 91, 100, 102, 108, 113, 118, 120, 123, 125, 135, 136, 161, 169, 181, 186, 191, 197, 227, 227, 261, 263, 323, 324, 327, 332, 336, 338, 460, 460, 506, 508, 540, 542, 554, 557, 560, 563, 590, 592, 640, 641, 724, 725, 733, 739, 1042, 1042, 1095, 1096, 1240, 1245, 1273, 1277, 1278, 1289, 1301, 1337], "q = (1/2, 0, 1/2)": [48, 54, 56, 63, 69, 74, 83, 84, 89, 93, 95, 100, 106, 110, 111, 122, 127, 127, 132, 138, 161, 168, 183, 185, 190, 193, 226, 227, 259, 264, 321, 321, 331, 332, 338, 339, 457, 459, 507, 508, 540, 541, 557, 558, 572, 582, 591, 600, 639, 641, 729, 731, 740, 748, 1043, 1044, 1094, 1096, 1245, 1254, 1267, 1271, 1281, 1298, 1303, 1311], "q = (1/2, 1/2, 0)": [55, 68, 69, 71, 76, 79, 83, 89, 96, 104, 104, 105, 109, 113, 118, 122, 126, 127, 132, 137, 146, 147, 183, 187, 194, 201, 227, 228, 260, 263, 324, 325, 328, 332, 336, 338, 460, 460, 505, 510, 540, 542, 554, 555, 559, 566, 588, 589, 641, 641, 723, 724, 734, 740, 1042, 1042, 1093, 1097, 1238, 1239, 1257, 1272, 1281, 1288, 1319, 1336], "q = (1/2, 1/2, 1/2)": [63, 70, 70, 70, 76, 81, 87, 87, 92, 96, 102, 104, 108, 110, 114, 121, 125, 128, 134, 137, 145, 152, 177, 190, 192, 196, 227, 227, 258, 264, 321, 322, 329, 333, 338, 339, 457, 459, 505, 510, 540, 540, 559, 559, 573, 586, 586, 590, 639, 641, 730, 731, 736, 744, 1043, 1043, 1093, 1096, 1239, 1239, 1270, 1279, 1284, 1288, 1305, 1325]}, "dispersion_cm-1": {"(ζ, 0, 0)": {"ζ = 0": [0, 0, 0, 55, 62, 64, 71, 86, 88, 97, 98, 101, 107, 113, 115, 122, 127, 128, 129, 143, 151, 157, 172, 177, 199, 201, 217, 220, 271, 296, 321, 321, 327, 328, 337, 337, 457, 462, 505, 508, 540, 543, 554, 556, 565, 568, 590, 592, 641, 642, 715, 725, 739, 751, 1043, 1044, 1093, 1099, 1233, 1237, 1268, 1273, 1278, 1288, 1311, 1338], "ζ = 1/4*": [27, 30, 54, 57, 64, 73, 77, 82, 89, 92, 101, 102, 110, 111, 117, 123, 126, 127, 130, 136, 155, 160, 175, 177, 197, 203, 221, 223, 266, 282, 322, 324, 326, 331, 337, 338, 458, 461, 506, 508, 540, 543, 555, 556, 562, 566, 590, 591, 641, 642, 718, 727, 734, 747, 1043, 1043, 1093, 1098, 1237, 1241, 1273, 1273, 1278, 1288, 1306, 1337], "ζ = 1/2": [48, 56, 60, 62, 73, 74, 77, 83, 86, 91, 100, 102, 108, 113, 118, 120, 123, 125, 135, 136, 161, 169, 181, 186, 191, 197, 227, 227, 261, 263, 323, 324, 327, 332, 336, 338, 460, 460, 506, 508, 540, 542, 554, 557, 560, 563, 590, 592, 640, 641, 724, 725, 733, 739, 1042, 1042, 1095, 1096, 1240, 1245, 1273, 1277, 1278, 1289, 1301, 1337]}, "(0, ζ, 0)": {"ζ = 0": [0, 0, 0, 55, 61, 64, 71, 77, 88, 91, 97, 107, 110, 113, 115, 121, 128, 129, 138, 142, 151, 153, 177, 194, 199, 207, 217, 220, 269, 271, 320, 321, 327, 328, 337, 338, 457, 462, 505, 511, 540, 543, 554, 555, 568, 573, 580, 590, 642, 642, 715, 738, 739, 751, 1043, 1044, 1097, 1099, 1233, 1235, 1253, 1268, 1278, 1284, 1311, 1346], "ζ = 1/4*": [21, 24, 48, 55, 64, 68, 75, 79, 88, 96, 98, 104, 107, 113, 116, 124, 129, 131, 140, 141, 147, 155, 168, 186, 199, 209, 216, 221, 267, 272, 321, 322, 327, 328, 337, 338, 456, 462, 506, 510, 540, 542, 555, 555, 567, 575, 581, 589, 642, 642, 716, 737, 740, 750, 1043, 1044, 1097, 1099, 1233, 1235, 1254, 1268, 1277, 1285, 1312, 1346], "ζ = 1/2": [29, 47, 49, 53, 70, 78, 81, 83, 88, 94, 98, 108, 112, 114, 118, 122, 130, 133, 136, 141, 145, 156, 167, 168, 199, 210, 215, 222, 266, 273, 322, 323, 325, 328, 336, 339, 456, 463, 507, 509, 540, 542, 555, 555, 566, 576, 582, 588, 642, 642, 717, 736, 742, 747, 1043, 1044, 1097, 1099, 1234, 1235, 1254, 1267, 1276, 1286, 1313, 1346]}, "(0, 0, ζ)": {"ζ = 0": [0, 0, 0, 55, 61, 64, 71, 77, 88, 91, 97, 101, 107, 113, 115, 121, 128, 129, 136, 151, 151, 156, 174, 177, 199, 201, 218, 220, 269, 271, 320, 321, 328, 328, 337, 339, 457, 462, 505, 507, 540, 544, 554, 555, 568, 580, 590, 626, 641, 642, 715, 727, 751, 820, 1043, 1058, 1092, 1099, 1233, 1235, 1249, 1268, 1278, 1289, 1303, 1311], "ζ = 1/4*": [20, 22, 46, 52, 60, 66, 71, 76, 87, 88, 96, 103, 108, 111, 115, 122, 127, 129, 139, 144, 150, 155, 171, 174, 199, 206, 219, 220, 269, 271, 321, 322, 325, 328, 337, 340, 456, 462, 505, 507, 540, 543, 555, 556, 571, 580, 589, 626, 640, 643, 717, 728, 751, 819, 1043, 1058, 1092, 1099, 1232, 1235, 1253, 1266, 1278, 1291, 1301, 1311], "ζ = 1/2": [31, 38, 47, 61, 64, 64, 72, 75, 84, 89, 92, 106, 108, 112, 114, 125, 125, 129, 136, 141, 145, 157, 171, 171, 199, 209, 219, 220, 270, 270, 321, 322, 323, 328, 338, 341, 455, 462, 506, 507, 541, 542, 555, 557, 574, 580, 589, 626, 639, 644, 721, 728, 751, 819, 1043, 1058, 1092, 1099, 1231, 1235, 1259, 1260, 1279, 1292, 1300, 1310]}}, "density_of_states": {"bin_width_cm-1": 100, "percent_of_modes": [16, 21, 8, 9, 3, 15, 4, 6, 0, 0, 6, 0, 9, 3]}, "mean_frequency_cm-1": 471, "mean_frequency_by_element_cm-1": {"K": 113, "Na": 183, "S": 667, "O": 507}, "debye_temperature_of_the_mean_frequency_K": 904, "widest_gap_cm-1": 222, "branch_groups": [{"branches": 28, "range_cm-1": [0, 228], "kinetic_energy_percent": {"O": 50, "K": 21, "Na": 16, "S": 13}}, {"branches": 2, "range_cm-1": [258, 296], "kinetic_energy_percent": {"Na": 73, "O": 25}}, {"branches": 6, "range_cm-1": [319, 341], "kinetic_energy_percent": {"O": 88, "S": 11}}, {"branches": 2, "range_cm-1": [455, 463], "kinetic_energy_percent": {"O": 99}}, {"branches": 2, "range_cm-1": [503, 512], "kinetic_energy_percent": {"O": 94}}, {"branches": 2, "range_cm-1": [539, 544], "kinetic_energy_percent": {"O": 80, "S": 20}}, {"branches": 6, "range_cm-1": [554, 626], "kinetic_energy_percent": {"O": 70, "S": 29}}, {"branches": 2, "range_cm-1": [639, 644], "kinetic_energy_percent": {"O": 79, "S": 21}}, {"branches": 4, "range_cm-1": [715, 820], "kinetic_energy_percent": {"O": 72, "S": 28}}, {"branches": 2, "range_cm-1": [1042, 1058], "kinetic_energy_percent": {"O": 95}}, {"branches": 2, "range_cm-1": [1091, 1100], "kinetic_energy_percent": {"O": 84, "S": 16}}, {"branches": 8, "range_cm-1": [1231, 1354], "kinetic_energy_percent": {"O": 55, "S": 45}}], "zero_point_energy_meV_per_atom": 87.6, "vibrational_free_energy_meV_per_atom": {"50 K": 87, "100 K": 85, "200 K": 73, "298 K": 54, "600 K": -35, "1000 K": -205}, "vibrational_entropy_J_per_K_mol_atoms": {"50 K": 2.6, "100 K": 7.3, "200 K": 15.2, "298 K": 21.3, "600 K": 34.8, "1000 K": 46.3}, "isochoric_heat_capacity_J_per_K_mol_atoms": {"50 K": 4.7, "100 K": 9.0, "200 K": 13.8, "298 K": 16.8, "600 K": 21.5, "1000 K": 23.5}, "isochoric_specific_heat_at_298_K_J_per_g_K": 0.777, "mean_on_site_force_constant_N_per_m": {"K": 35, "Na": 55, "S": 1255, "O": 384}, "rms_displacement_along_one_axis_at_298_K_Å": {"K": 0.163, "Na": 0.162, "S": 0.121, "O": 0.153}, "rms_displacement_along_one_axis_at_0_K_Å": {"K": 0.067, "Na": 0.073, "S": 0.049, "O": 0.07}, "rms_displacement_by_axis_at_298_K_Å": {"K": {"a": 0.192, "b": 0.148, "c": 0.15}, "Na": {"a": 0.124, "b": 0.208, "c": 0.147}, "S": {"a": 0.121, "b": 0.126, "c": 0.118}, "O": {"a": 0.157, "b": 0.158, "c": 0.146}}}, "ground_state": {"method": "r²SCAN", "program": "dft", "energy_above_hull_meV_per_atom": 0, "magnetic_order": "none"}, "notes_on_the_results": {"notes": ["The zone's boundary is listed only where a wave doubles the cell. The softest mode there has 43% of its kinetic energy on O, 25% on K and 24% on S, and moves the atoms mostly along a. K moves furthest."]}, "run_times": {"this_property": ["r²SCAN single point, 298 runs: from 7 s (22 atoms, 48 k-points) to 25 s (44 atoms, 24 k-points) on 16 vCPUs (AMD EPYC), summing to 81 min.", "r²SCAN DFPT permittivity and Born charges with their ground state (22 atoms, 36 k-points, further k-points of its own for the field's response): 16 s on 16 vCPUs (AMD EPYC).", "phonopy, phonon spectrum and thermal properties from given force constants (22 atoms): 8 s on 4 vCPUs (AMD EPYC).", "phonopy, phonon density of states from given force constants (22 atoms): 4 s on 4 vCPUs (AMD EPYC).", "phonopy, phonon dispersion from given force constants (22 atoms): 1 s on 4 vCPUs (AMD EPYC).", "Together these used 22 vCPU-hours."]}}